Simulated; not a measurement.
{"material": "ZrFe₂ on AlGaN₂(10-10)", "family": "contacts to nitride semiconductors", "design": {"semiconductor": "AlGaN2", "face": "(10-10)", "contact": "ZrFe2"}, "name": "ZrFe₂ on AlGaN₂(10-10)", "semiconductor": "AlGaN2", "semiconductor_face": "(10-10)", "contact": "ZrFe2", "contact_structure": "relaxed from COD 1523305", "contact_space_group": "Fd-3m", "spin": "collinear, started from parallel moments", "terminating_element": null, "segregated_element": null, "method": "Periodic cells of alternating semiconductor and contact, each with two interfaces and its own orientation of the contact, which takes the strain. The learned potential PET-MAD chose each cell's endings and arrangement. Our DFT code then relaxed all but the semiconductor's middle in r²SCAN (PAW, 480 eV). That build's own runs of the bulk crystals set its energies and levels against tables of the crystals' lattices, energies of formation and HSE06 band edges. Those tables and the comparison with measurements were made beforehand, with older builds of our DFT code. A barrier joins r²SCAN's Fermi level to the bulk's HSE06 band edges through the electrostatic potential in that middle, with spin–orbit coupling in the valence edge. It is the named face's, and the interface energy is the mean of that face's and the opposite one's. The interface energy is against the bulk semiconductor and the strained contact, whose strain energy is r²SCAN's, at the chemical potentials given, which are in the middle of any range that is left free, and against the pure element for any added atoms. What any stress in that crystal adds to their difference is taken out. The comparison with measurements doesn't test that strain energy. The interface energy with no reservoir has each cell at the potentials that favour it least, of those that the two crystals allow with the difference between the two mixed elements held as given. A relaxation has settled once its forces are under 0.12 eV/Å and the next step promises under 0.03 eV, or once they are under 0.35 eV/Å and two steps have gained under 0.03 eV.", "check_against_measurements": {"summary": "This method failed its comparison with measurements on such contacts. Against published electron barriers of 13 contacts on GaN and AlN, it was 1.16 eV off (root mean square), though studies of n-type and p-type layers differ by more than that among themselves. Within one study, the difference between two contacts was 1.00 eV off, which is worse than the 0.42 eV of predicting none. AlGaN₂, BN, most compounds and interface energies are unchecked. That comparison came before the search was made to favour stoichiometric faces, and a rerun of most of its cases was still worse than predicting none. The calculated gaps of GaN and AlN are 3.15 and 5.61 eV, against a measured 3.43 (Liu et al., MRS Proceedings) and 6.02 (Physical Review B 82, 075208, 2010). So these values are this method's, and aren't known to be a real contact's.", "properties": {}}, "notes": ["with one cell, the barrier is that of the arrangement found, and another search could give a different one", "this face is nonpolar, but the ordered crystal's two sides differ, so the barrier is one side's, and is rough, as the potential's slope in the semiconductor's middle is followed in a straight line to the face", "every interface is clean and at 0 K; the search lets the outer 3 to 4 Å of each crystal mix, which for a reactive metal can take up most or all of the contact, as that may be only 11 Å thick", "the search is short and can miss the lowest arrangement, and the barriers have no image lowering or band bending", "the k-mesh is shifted to leave out the zone's centre, so states at a band's very edge aren't sampled; a negative barrier means that the Fermi level lies in the band, and its size is rough", "VASP supplied the band edges' small steps from the k-mesh to the true extrema, and the spin–orbit shift", "the two mixed elements' chemical potentials differ as the energies of formation of AlN and GaN do, or as nearly as the contact allows", "in choosing the cells, any more or less N than a stoichiometric face has was priced at whichever end of the semiconductor's range of chemical potentials favours it least", "AlGaN₂ is an ordered crystal, which stands for the alloy with equal parts"], "electron_barrier_eV": 1.8, "hole_barrier_eV": 2.38, "hse06_band_gap_eV": 4.18, "interface_energy_J_per_m2": 0.74, "interface_energy_with_no_reservoir_J_per_m2": 1.05, "values_are": "means over the cells", "cells_without_a_result": 0, "barrier_standard_error_eV": 0.27, "barrier_standard_error_is": "from the 0.27 eV by which such a contact's cells usually scatter", "chemical_potentials_against_the_elements_eV": {"Al": -2.6, "Ga": -0.65, "N": -0.65, "Zr": -0.31, "Fe": -0.15}, "cells": [{"contact_face": "(100)", "contact_strains_percent": [1.6, -6.0], "area_angstrom2": 48.1, "formula": "Al24Fe28Ga26N51Zr18", "electron_barrier_eV": 1.8, "hole_barrier_eV": 2.38, "interface_energy_J_per_m2": 0.74, "rough_electron_barrier_at_the_opposite_face_eV": 1.5, "k_mesh": [6, 4, 1], "largest_force_eV_per_angstrom": 0.104, "relaxation_settled": true, "thickest_mixed_layer_angstrom": 0.0, "contact_atoms": 46, "contact_atoms_over_3.6_angstrom_from_the_semiconductors": 33, "structure_from_the_learned_potential": {"lattice_angstrom": [[0.0, 5.098, 0.0], [-9.436, 0.0, 0.0], [-3.956, 2.423, 37.078]], "species": ["Fe", "Fe", "Fe", "Fe", "Zr", "Zr", "Fe", "Fe", "Fe", "Fe", "Zr", "Zr", "Zr", "Ga", "Ga", "Ga", "N", "N", "N", "N", "N", "N", "Al", "Al", "Al", "Ga", "Ga", "Ga", "N", "N", "N", "Al", "N", "Al", "N", "Al", "N", "Ga", "N", "Ga", "N", "Ga", "N", "Al", "N", "Al", "N", "Al", "N", "Ga", "N", "Ga", "N", "Ga", "N", "Al", "N", "Al", "N", "Al", "N", "Ga", "N", "Ga", "N", "Ga", "N", "Al", "N", "Al", "N", "Al", "N", "Ga", "N", "Ga", "N", "Ga", "N", "Al", "N", "Al", "N", "Al", "N", "Ga", "N", "Ga", "N", "Ga", "N", "Al", "Al", "Al", "N", "N", "N", "N", "N", "N", "Ga", "Ga", "Ga", "Al", "Al", "Al", "N", "N", "N", "N", "N", "N", "Ga", "Ga", "Zr", "Zr", "Zr", "Fe", "Fe", "Fe", "Fe", "Zr", "Zr", "Fe", "Fe", "Fe", "Fe", "Zr", "Zr", "Fe", "Fe", "Fe", "Fe", "Zr", "Zr", "Fe", "Fe", "Fe", "Fe", "Zr", "Zr", "Fe", "Fe", "Fe", "Fe", "Zr", "Zr"], "cartesian_positions_angstrom": [[-2.329, 4.247, -14.455], [-7.109, 4.245, -14.46], [-2.354, 1.746, -14.439], [-7.079, 1.75, -14.442], [-4.718, 0.4, -14.059], [0.002, 0.554, -13.684], [-1.082, 3.174, -12.826], [-8.363, 3.18, -12.816], [-3.598, 2.83, -12.752], [-5.842, 2.826, -12.754], [-6.401, 0.192, -11.71], [-3.038, 0.193, -11.71], [-9.434, 4.524, -10.63], [-1.869, 2.505, -10.671], [-7.568, 2.503, -10.671], [-4.721, 2.51, -10.59], [-4.718, 0.486, -10.4], [-7.787, 0.624, -10.222], [-1.645, 0.624, -10.227], [-7.893, 3.255, -8.778], [-1.547, 3.254, -8.779], [-4.72, 3.178, -8.711], [-4.717, 5.076, -8.628], [-7.776, 5.137, -8.458], [-1.659, 5.138, -8.46], [-0.001, 2.54, -7.786], [-6.276, 2.553, -7.754], [-3.162, 2.553, -7.754], [0.0, 0.573, -7.696], [-3.199, 0.596, -7.655], [-6.236, 0.596, -7.653], [-6.277, 0.008, -5.855], [-6.298, 3.214, -5.942], [-3.158, 0.008, -5.856], [-3.139, 3.214, -5.942], [-9.436, -0.002, -5.864], [-9.437, 3.202, -5.961], [-7.864, 2.55, -4.994], [-7.864, 0.584, -4.994], [-4.718, 2.55, -4.994], [-4.718, 0.584, -4.994], [-1.573, 2.55, -4.994], [-1.573, 0.584, -4.994], [-4.718, 0.012, -3.178], [-4.718, 3.217, -3.178], [-1.573, 0.012, -3.178], [-1.573, 3.217, -3.178], [-7.864, 0.012, -3.178], [-7.864, 3.217, -3.178], [-6.291, 2.55, -2.27], [-6.291, 0.584, -2.27], [-3.145, 2.55, -2.27], [-3.145, 0.584, -2.27], [-9.436, 2.55, -2.27], [-9.436, 0.584, -2.27], [-3.145, 0.012, -0.454], [-3.145, 3.217, -0.454], [-9.436, 0.012, -0.454], [-9.436, 3.217, -0.454], [-6.291, 0.012, -0.454], [-6.291, 3.217, -0.454], [-4.718, 2.55, 0.454], [-4.718, 0.584, 0.454], [-1.573, 2.55, 0.454], [-1.573, 0.584, 0.454], [-7.864, 2.55, 0.454], [-7.864, 0.584, 0.454], [-1.573, 0.012, 2.27], [-1.573, 3.217, 2.27], [-7.864, 0.012, 2.27], [-7.864, 3.217, 2.27], [-4.718, 0.012, 2.27], [-4.718, 3.217, 2.27], [-3.145, 2.55, 3.178], [-3.145, 0.584, 3.178], [-9.436, 2.55, 3.178], [-9.436, 0.584, 3.178], [-6.291, 2.55, 3.178], [-6.291, 0.584, 3.178], [-9.436, 0.012, 4.994], [-9.436, 3.217, 4.994], [-6.291, 0.012, 4.994], [-6.291, 3.217, 4.994], [-3.145, 0.012, 4.994], [-3.145, 3.217, 4.994], [-1.569, 2.555, 5.911], [-1.574, 0.587, 5.918], [-7.868, 2.554, 5.9], [-7.869, 0.591, 5.887], [-4.716, 2.555, 5.897], [-4.713, 0.593, 5.887], [-4.701, 5.115, 7.673], [-7.885, 5.11, 7.674], [-1.569, 5.115, 7.729], [-7.877, 3.217, 7.734], [-4.711, 3.222, 7.734], [-1.562, 3.217, 7.748], [-6.29, 0.603, 8.518], [-9.424, 0.587, 8.628], [-3.164, 0.598, 8.636], [-6.299, 2.557, 8.616], [-3.134, 2.562, 8.643], [0.003, 2.553, 8.689], [-6.304, 5.1, 10.247], [-9.388, 5.114, 10.428], [-3.169, 5.142, 10.442], [-6.325, 3.23, 10.462], [-3.093, 3.25, 10.486], [-9.42, 3.222, 10.541], [-1.56, 0.636, 11.248], [-7.783, 0.587, 11.262], [-4.842, 0.533, 11.354], [-1.539, 2.659, 11.581], [-7.9, 2.601, 11.598], [-4.696, 2.636, 11.667], [-6.603, 0.278, 13.014], [-1.493, 0.33, 13.297], [-0.249, 2.884, 14.075], [-7.534, 2.879, 14.072], [-2.815, 2.9, 14.062], [-4.986, 2.916, 14.237], [-4.02, 0.36, 14.912], [-8.653, 0.337, 15.166], [-6.321, 1.608, 15.704], [-6.325, 4.177, 15.731], [-1.604, 1.646, 15.762], [-1.602, 4.112, 15.78], [-3.956, 2.902, 16.615], [-8.66, 2.889, 16.661], [-0.439, 0.343, 17.489], [-5.124, 0.349, 17.462], [-2.783, 0.352, 17.42], [-7.459, 0.346, 17.518], [-1.612, 2.896, 18.335], [-6.29, 2.895, 18.34], [-8.67, 1.614, 19.173], [-3.954, 1.629, 19.175], [-8.67, 4.162, 19.172], [-3.957, 4.169, 19.172], [-1.615, 0.348, 19.974], [-6.292, 0.348, 19.99], [-7.432, 2.889, 20.797], [-2.765, 2.893, 20.89], [-0.48, 2.892, 20.801], [-5.143, 2.896, 20.891], [-8.674, 0.304, 21.676], [-3.951, 0.374, 21.707]]}, "structure_relaxed_in_r2scan": {"lattice_angstrom": [[0.0, 5.098, 0.0], [-9.436, 0.0, 0.0], [-4.019, 2.452, 38.07]], "species": ["Fe", "Fe", "Fe", "Fe", "Zr", "Zr", "Fe", "Fe", "Fe", "Fe", "Zr", "Zr", "Zr", "Ga", "Ga", "Ga", "N", "N", "N", "N", "N", "N", "Al", "Al", "Al", "Ga", "Ga", "Ga", "N", "N", "N", "Al", "N", "Al", "N", "Al", "N", "Ga", "N", "Ga", "N", "Ga", "N", "Al", "N", "Al", "N", "Al", "N", "Ga", "N", "Ga", "N", "Ga", "N", "Al", "N", "Al", "N", "Al", "N", "Ga", "N", "Ga", "N", "Ga", "N", "Al", "N", "Al", "N", "Al", "N", "Ga", "N", "Ga", "N", "Ga", "N", "Al", "N", "Al", "N", "Al", "N", "Ga", "N", "Ga", "N", "Ga", "N", "Al", "Al", "Al", "N", "N", "N", "N", "N", "N", "Ga", "Ga", "Ga", "Al", "Al", "Al", "N", "N", "N", "N", "N", "N", "Ga", "Ga", "Zr", "Zr", "Zr", "Fe", "Fe", "Fe", "Fe", "Zr", "Zr", "Fe", "Fe", "Fe", "Fe", "Zr", "Zr", "Fe", "Fe", "Fe", "Fe", "Zr", "Zr", "Fe", "Fe", "Fe", "Fe", "Zr", "Zr", "Fe", "Fe", "Fe", "Fe", "Zr", "Zr"], "cartesian_positions_angstrom": [[-2.369, 4.276, -14.803], [-7.071, 4.276, -14.801], [-2.385, 1.737, -14.802], [-7.055, 1.738, -14.801], [-4.72, 0.426, -14.214], [-0.002, 0.519, -14.037], [-1.213, 3.057, -13.006], [-8.228, 3.055, -13.005], [-3.522, 2.937, -12.897], [-5.918, 2.939, -12.896], [-6.35, 0.381, -11.716], [-3.088, 0.378, -11.716], [-9.437, 4.936, -11.237], [-1.634, 2.647, -10.572], [-7.804, 2.648, -10.57], [-4.719, 2.661, -10.644], [-4.718, 0.606, -10.398], [-7.801, 0.678, -10.272], [-1.636, 0.678, -10.273], [-7.853, 3.23, -8.665], [-1.583, 3.23, -8.666], [-4.718, 3.214, -8.726], [-4.718, 5.11, -8.63], [-7.833, 5.118, -8.527], [-1.603, 5.118, -8.527], [-0.0, 2.552, -7.758], [-6.272, 2.548, -7.76], [-3.164, 2.548, -7.76], [-0.0, 0.59, -7.678], [-3.173, 0.592, -7.678], [-6.263, 0.592, -7.678], [-6.282, 0.008, -5.886], [-6.287, 3.21, -5.922], [-3.154, 0.008, -5.886], [-3.149, 3.21, -5.922], [-9.436, 0.007, -5.88], [-9.436, 3.209, -5.92], [-7.864, 2.55, -4.994], [-7.864, 0.584, -4.994], [-4.718, 2.55, -4.994], [-4.718, 0.584, -4.994], [-1.573, 2.55, -4.994], [-1.573, 0.584, -4.994], [-4.718, 0.012, -3.178], [-4.718, 3.217, -3.178], [-1.573, 0.012, -3.178], [-1.573, 3.217, -3.178], [-7.864, 0.012, -3.178], [-7.864, 3.217, -3.178], [-6.291, 2.55, -2.27], [-6.291, 0.584, -2.27], [-3.145, 2.55, -2.27], [-3.145, 0.584, -2.27], [-9.436, 2.55, -2.27], [-9.436, 0.584, -2.27], [-3.145, 0.012, -0.454], [-3.145, 3.217, -0.454], [-9.436, 0.012, -0.454], [-9.436, 3.217, -0.454], [-6.291, 0.012, -0.454], [-6.291, 3.217, -0.454], [-4.718, 2.55, 0.454], [-4.718, 0.584, 0.454], [-1.573, 2.55, 0.454], [-1.573, 0.584, 0.454], [-7.864, 2.55, 0.454], [-7.864, 0.584, 0.454], [-1.573, 0.012, 2.27], [-1.573, 3.217, 2.27], [-7.864, 0.012, 2.27], [-7.864, 3.217, 2.27], [-4.718, 0.012, 2.27], [-4.718, 3.217, 2.27], [-3.145, 2.55, 3.178], [-3.145, 0.584, 3.178], [-9.436, 2.55, 3.178], [-9.436, 0.584, 3.178], [-6.291, 2.55, 3.178], [-6.291, 0.584, 3.178], [-9.436, 0.012, 4.994], [-9.436, 3.217, 4.994], [-6.291, 0.012, 4.994], [-6.291, 3.217, 4.994], [-3.145, 0.012, 4.994], [-3.145, 3.217, 4.994], [-1.569, 2.553, 5.921], [-1.573, 0.586, 5.911], [-7.869, 2.551, 5.906], [-7.868, 0.59, 5.88], [-4.716, 2.553, 5.904], [-4.714, 0.591, 5.88], [-4.703, 5.114, 7.679], [-7.887, 5.111, 7.682], [-1.568, 5.115, 7.736], [-7.879, 3.218, 7.723], [-4.709, 3.222, 7.726], [-1.56, 3.216, 7.747], [-6.292, 0.604, 8.51], [-9.425, 0.591, 8.624], [-3.16, 0.599, 8.618], [-6.302, 2.556, 8.616], [-3.134, 2.56, 8.653], [0.007, 2.555, 8.704], [-6.304, 5.116, 10.26], [-9.392, 5.127, 10.45], [-3.174, 5.15, 10.438], [-6.322, 3.24, 10.428], [-3.105, 3.252, 10.477], [-9.413, 3.231, 10.529], [-1.571, 0.644, 11.238], [-7.783, 0.606, 11.263], [-4.833, 0.581, 11.311], [-1.539, 2.676, 11.587], [-7.894, 2.626, 11.626], [-4.729, 2.652, 11.637], [-6.657, 0.309, 13.04], [-1.589, 0.337, 13.291], [-0.411, 2.917, 14.117], [-7.467, 2.907, 14.158], [-2.777, 2.905, 14.127], [-5.193, 2.936, 14.306], [-4.06, 0.377, 15.04], [-8.728, 0.368, 15.253], [-6.383, 1.623, 15.989], [-6.38, 4.208, 15.999], [-1.668, 1.636, 15.985], [-1.665, 4.182, 15.985], [-4.014, 2.922, 16.837], [-8.734, 2.918, 16.885], [-0.494, 0.366, 17.805], [-5.195, 0.37, 17.781], [-2.85, 0.366, 17.771], [-7.553, 0.367, 17.821], [-1.676, 2.914, 18.721], [-6.361, 2.916, 18.725], [-8.742, 1.634, 19.599], [-4.02, 1.646, 19.608], [-8.742, 4.186, 19.6], [-4.02, 4.199, 19.608], [-1.682, 0.367, 20.48], [-6.363, 0.367, 20.482], [-7.545, 2.899, 21.383], [-2.836, 2.932, 21.429], [-0.497, 2.9, 21.385], [-5.204, 2.933, 21.427], [-8.74, 0.339, 22.288], [-4.021, 0.411, 22.364]]}}], "notes_on_the_results": {"notes": ["the search could add or remove atoms at the chemical potentials given, as if from a reservoir, and the interface energy includes what that gained; had the two crystals been their only source, with pure elements left over or the alloy's proportions shifted, the same cells would give 1.05 J/m², or less if those elements reacted in turn", "the learned potential has this contact's own cell up to 4% from r²SCAN's, so its choice of cells is less sure", "the learned potential has no spin; in r²SCAN the moments were started parallel, and some may have turned over; no other start was tried, though another order may lie lower, and the real crystal may be antiferromagnetic or nonmagnetic"]}, "run_times": ["structure search with the learned potential PET-MAD (147 atoms): 583 s on 16 vCPUs (Intel Xeon).", "r²SCAN relaxation in our DFT code (147 atoms): 2,032 s on 16 vCPUs (Intel Xeon).", "r²SCAN relaxation of a contact's cell in our DFT code (147 atoms): 186 s on 32 vCPUs (AMD EPYC).", "r²SCAN single point of a contact's cell in our DFT code (147 atoms): 195 s on 60 vCPUs (AMD EPYC).", "r²SCAN single point of the bulk semiconductor in our DFT code (4 atoms): 4 s on 16 vCPUs (AMD EPYC).", "r²SCAN single points of the bulk references in our DFT code, 3 runs (2 to 6 atoms): 4 to 23 s each on 8 vCPUs (AMD EPYC, Intel Xeon).", "r²SCAN single points of the bulk references in our DFT code, 4 runs (1 to 4 atoms): 3 to 7 s each on 16 vCPUs (AMD EPYC).", "r²SCAN relaxation of the bulk contact, strained and unstrained, in our DFT code (6 atoms): 130 s on 4 vCPUs (AMD EPYC)."]}